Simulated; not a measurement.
{"formula": "BaAu2GaSn", "space_group": "I-4m2", "property": "Mössbauer parameters", "of": {"nucleus": "197Au"}, "method": {"name": "r²SCAN", "program": "dft", "known_error": "Those of linear gold(I) were 11 to 38% too small, and those of square-planar gold(III) up to 1.9 mm/s off, most of all where the measured one is near zero."}, "notes": ["Spin–orbit coupling is left out, which can move the gradients at and beside Au and Sn. In our tests it moved some heavy elements' by next to nothing, and Bi's in Bi₂Se₃ by over half.", "The line was fitted to shifts from −1.47 to +2.45 mm/s, so one outside that range may be further off."], "caution": "The crystal's structure or ground state is in some doubt; see the notes after the results.", "structure": {"cell": {"a": 4.68, "c": 11.361}, "sites": [["Ba", "2a", 0, 0, 0], ["Au", "4e", 0, 0, 0.3748], ["Ga", "2c", 0, 0.5, 0.25], ["Sn", "2d", 0, 0.5, 0.75]], "relaxed_in": "r²SCAN", "starting_structure": "a calculated one from the Alexandria database"}, "values": {"sites": {"Au": {"isomer_shift_mm_per_s": null, "quadrupole_splitting_mm_per_s": 0.91, "Vzz_1e21_V_per_m2": 8.56, "asymmetry": 0.17, "Vzz_axis": "at right angles to c"}}}, "ground_state": {"method": "r²SCAN", "program": "dft", "energy_above_hull_meV_per_atom": 43, "magnetic_order": "none"}, "notes_on_the_results": {"notes": ["The parameters are for atoms at rest. Velocities are for the γ ray of 77.3 keV. The splitting has the sign of eQVzz, for the ground level's tabulated quadrupole moment Q of +547 mb (Stone, IAEA, INDC(NDS)-0833, 2021).", "At Au the isomer shift comes out as +4.00 mm/s.", "By Löwdin's projections in the DFT code, Au's d orbitals hold 9.62 electrons, and dxy + dx²−y² − (dxz + dyz)/2 − dz² is +0.02, with z along the axis of Vzz. These counts move charge from anions to cations, so they compare only between sites with like neighbours, and to about 0.03 electron. A positive imbalance makes Vzz more positive, but uneven p orbitals, which aren't counted, often outweigh it.", "The isomer shift is against a source in Pt, from the density at the nucleus by a straight line that is fitted to the measured shifts of 12 sites. It misses those by nearly a fifth of their range, so the shift isn't given as a value.", "The remaining notes are on the crystal's structure and ground state.", "Another structure of this formula, one from OQMD in space group P4/nmm, lies 41 meV per atom below the crystal."]}, "run_times": {"this_property": ["r²SCAN single point with electric field gradients (5 atoms, 3,200 k-points): 48 s on 4 vCPUs (Intel Xeon).", "r²SCAN single point with electric field gradients on a coarser k-mesh as a check (5 atoms, 1,600 k-points): 38 s on 4 vCPUs (Intel Xeon).", "r²SCAN single point (5 atoms, 864 k-points): 51 s on 4 vCPUs (Intel Xeon).", "Together these used 9.1 vCPU-minutes."]}}